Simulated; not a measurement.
{"formula": "BaSeO3", "space_group": "P2_1/c", "property": "electric field gradients and quadrupole couplings", "method": {"name": "r²SCAN", "program": "dft", "known_error": "In our tests on 74 crystals, 83 quadrupole couplings of various elements lay typically 10% from the measured ones, and within 25% four times in five, though small ones can be far off."}, "notes": ["The gradients are for atoms at rest. Vzz is the tensor's principal value of largest size. A coupling is the size of eQVzz/h, for the isotope's tabulated quadrupole moment Q (Stone, IAEA, INDC(NDS)-0833, 2021). A site's number counts its element's sites in the structure's order.", "The remaining notes are on the crystal's structure and ground state.", "The gap in r²SCAN is typically 20 to 30% too narrow, by our tests."], "caution": "The crystal's structure or ground state is in some doubt; see the notes after the results.", "structure": {"cell": {"a": 6.989, "b": 7.444, "c": 8.956, "beta": 128.08}, "sites": [["Ba", "4e", 0.1488, 0.146, 0.3723], ["Se", "4e", 0.3501, 0.6696, 0.6099], ["O", "4e", 0.1092, 0.6834, 0.9907], ["O", "4e", 0.2275, 0.0093, 0.9633], ["O", "4e", 0.3667, 0.6092, 0.8002]], "relaxed_in": "r²SCAN", "starting_structure": "a calculated one from the Alexandria database"}, "values": {"sites": {"Ba": {"Vzz_1e21_V_per_m2": -8.29, "asymmetry": 0.69, "isotope": "137Ba", "quadrupole_coupling_size_MHz": 47.3, "highest_NQR_line_MHz": 25.5}, "Se": {"Vzz_1e21_V_per_m2": -34.4, "asymmetry": 0.08}, "O1": {"Vzz_1e21_V_per_m2": 13.7, "asymmetry": 0.09, "Vzz_axis": "towards a neighbouring Se", "isotope": "17O", "quadrupole_coupling_size_MHz": 8.5, "highest_NQR_line_MHz": 2.55}, "O2": {"Vzz_1e21_V_per_m2": 14.0, "asymmetry": 0.17, "Vzz_axis": "towards a neighbouring Se", "isotope": "17O", "quadrupole_coupling_size_MHz": 8.65, "highest_NQR_line_MHz": 2.58}, "O3": {"Vzz_1e21_V_per_m2": 13.5, "asymmetry": 0.15, "Vzz_axis": "towards a neighbouring Se", "isotope": "17O", "quadrupole_coupling_size_MHz": 8.33, "highest_NQR_line_MHz": 2.49}}}, "ground_state": {"method": "r²SCAN", "program": "dft", "energy_above_hull_meV_per_atom": 40, "magnetic_order": "none"}, "notes_on_the_results": {"notes": ["By Löwdin's projections, O1's p orbital along the axis of Vzz holds 1.40 electrons, and the two across it 1.78 each on average; O2's p orbital along the axis of Vzz holds 1.39 electrons, and the two across it 1.79 each on average; O3's p orbital along the axis of Vzz holds 1.40 electrons, and the two across it 1.78 each on average. These counts move charge from anions to cations, so they compare only between sites with like neighbours, and to about 0.03 electron. In our tests such counts followed large changes of a gradient, but not always those of about 10%.", "The remaining notes are on the crystal's structure and ground state.", "The crystal lies 40 meV per atom above another structure of this formula, one from the Materials Project in space group P2_1/m."]}, "run_times": {"this_property": ["r²SCAN single point with electric field gradients (20 atoms, 120 k-points): 13 s on 16 vCPUs (AMD EPYC).", "r²SCAN single point (20 atoms, 120 k-points): 20 s on 16 vCPUs (AMD EPYC).", "Together these used 8.8 vCPU-minutes."]}}